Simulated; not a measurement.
{"formula": "LaCu3Mn4O12", "space_group": "Im-3", "property": "relaxed structure and formation energy", "method": {"name": "r²SCAN+U (U = 3 eV on Cu and 1.7 eV on Mn)", "program": "dft", "known_error": "On oxides, oxysalts and halides of mono- and divalent Cu in our tests, each left out of the fit of its elements' energies, it missed measured formation enthalpies by 0.02 eV per atom on average. Its competing phases and elements may have used any of our builds. Put on one zero, their energies agreed within 0.13 meV per atom in nine of ten, but about one magnetic run in fifty ended in another state."}, "notes": ["A learned potential took the relaxation's first steps, and DFT finished it. No distortion of lower symmetry was looked for, except any that an order of spins or orbitals brings, so the crystal may be unstable against one.", "The hull is built from a list of measured and predicted phases of these elements, in the same method. Most of those were relaxed by a learned potential and then loosely by DFT, which in a few left the potential's cell as it was.", "The energies of the metals with a U, and of O₂, F₂ and Cl₂, each have a shift that is fitted to measured formation enthalpies.", "The states at the Fermi level are averaged over about 0.1 eV.", "The formation energy is relative to double hcp La, Cu's fitted energy, Mn's fitted energy and O₂'s fitted energy.", "Our list of phases has no other structure of this formula, so none was compared.", "The relaxed crystal is itself among the listed phases, one from the Materials Project.", "r²SCAN+U can choose the wrong magnetic order, or give one to a crystal that really has none."], "caution": "Some of these results are doubtful; see the notes after them.", "structure": {"cell": {"a": 7.321}, "sites": [["La", "2a", 0, 0, 0], ["Cu", "6b", 0, 0.5, 0.5], ["Mn", "8c", 0.25, 0.25, 0.25], ["O", "24g", 0, 0.1822, 0.302]], "relaxed_in": "r²SCAN+U (U = 3 eV on Cu and 1.7 eV on Mn)", "before_relaxation": {"source": "a calculated one from the Alexandria database", "space_group": "Im-3", "cell": {"a": 7.484}, "sites": [["La", "2a", 0, 0, 0], ["Cu", "6b", 0, 0.5, 0.5], ["Mn", "8c", 0.25, 0.25, 0.25], ["O", "24g", 0, 0.1709, 0.3089]]}}, "values": {"formation_energy_eV_per_atom": -1.849, "energy_above_hull_meV_per_atom": 0, "band_gap_eV": 0.0, "states_at_fermi_level_per_eV_per_atom": 0.15, "unenhanced_sommerfeld_coefficient_mJ_per_K2_per_mol_of_atoms": 0.35, "density_g_per_cm3": 6.27, "volume_Å3_per_atom": 9.81, "magnetic_order": "ferrimagnetic", "kind_of_order_is_decided_in_this_method": true, "net_moment_μB_per_formula_unit": 10.0, "dimensions_of_bonding": 3, "is_polar": false, "nearest_neighbours_Å": {"Mn–O": 1.93, "Cu–O": 1.97, "La–O": 2.58}, "neighbours": {"La": "12 O at 2.58 Å [LaO₁₂ icosahedron]", "Cu": "8 O (4 at 1.97 and 4 at 2.74 Å) [CuO₄ square, angles 85 to 95°; 4 more O at 3.21 Å]", "Mn": "6 O at 1.93 Å [MnO₆ octahedron]", "O": "2 Mn at 1.93 Å, 2 Cu at 1.97 and 2.74 Å and 1 La at 2.58 Å"}, "shortest_distances_of_other_pairs_Å": {"La–Mn": 3.17, "Cu–Mn": 3.17, "La–Cu": 3.66, "Cu–Cu": 3.66, "Mn–Mn": 3.66}, "lowest_mixture_of_other_formulas": [{"formula": "LaMn2O5", "space_group": "Pbam", "share_of_atoms": 0.4, "formation_energy_eV_per_atom": -2.631, "structure_is_from": "the Materials Project"}, {"formula": "CuO", "space_group": "C2/c", "share_of_atoms": 0.3, "formation_energy_eV_per_atom": -0.813, "structure_is_from": "the Materials Project"}, {"formula": "MnO2", "space_group": "P4_2/mnm", "share_of_atoms": 0.3, "formation_energy_eV_per_atom": -1.836, "structure_is_from": "the Materials Project"}], "energy_above_that_mixture_meV_per_atom": -2}, "notes_on_the_results": {"notes": ["Through its 12 O, La shares faces with 8 Mn, edges with 6 Cu, and corners with 12 Cu. Through its 8 O, Cu shares edges with 2 La, 4 Cu and 8 Mn, and corners with 4 La. Through its 6 O, Mn shares faces with 2 La, edges with 6 Cu, and corners with 6 Mn (Mn–O–Mn 142°).", "Occupations of the d shells' natural orbitals, out of 1 for each spin, with U = 3 eV on Cu and 1.7 eV on Mn: Cu, majority 1.00 × 3, 0.99 × 2 and minority 1.00, 0.99 × 2, 0.98, 0.36; Mn, majority 0.99 × 3, 0.57 × 2 and minority 0.27 × 2, 0.13, 0.10 × 2.", "The electrons with a U may settle in several states, and this is the lowest that a search found in this cell.", "The crystal comes out as a metal with its U, which suits insulators: a U favours moments, and an order of charges or orbitals that would open a gap can be missed."]}, "run_times": {"relaxation_and_ground_state": ["The learned potential PET-OMat, first guess at the structure, which DFT may not use (20 atoms): 10 s on 4 vCPUs (AMD EPYC).", "r²SCAN+U single point, 15 runs (20 atoms): from 8 s (3×3×3 k-mesh, spin-polarised, light settings) to 31 s (4×4×4 k-mesh, spin-polarised) on 4 vCPUs (AMD EPYC), summing to 4.6 min.", "r²SCAN+U single point, 14 runs (spin-polarised): from 8 s (20 atoms, 6×6×6 k-mesh, light settings) to 35 s (40 atoms, 108 k-points, light settings) on 16 vCPUs (AMD EPYC), summing to 4.9 min.", "r²SCAN+U search for the lowest filling of the orbitals, 2 runs (20 atoms, 3×3×3 k-mesh, spin-polarised, light settings): 13 to 42 s each on 4 vCPUs (AMD EPYC).", "r²SCAN+U relaxation, 2 runs (20 atoms, 6×6×6 k-mesh, spin-polarised): 17 s (6 steps) and 24 s (5 steps) on 16 vCPUs (AMD EPYC).", "r²SCAN+U single point with band energies, 3 runs (20 atoms, 8×8×8 k-mesh, spin-polarised): from 15 s (bands at 14 k-points) to 23 s (bands at 90 k-points) on 16 vCPUs (AMD EPYC), summing to 55 s.", "Together these used 2.1 vCPU-hours."]}}